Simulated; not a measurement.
{"formula": "WO(PO4)", "space_group": "Pna2_1", "property": "effective masses", "method": {"name": "r²SCAN+U without spin–orbit coupling or phonons, as the bare bands' conductivity masses, averaged over each edge's carriers at 300 K", "program": "The DFT code and BoltzTraP2 26.3.1", "known_error": "We have no test on magnets, whose masses depend strongly on the functional and the U."}, "notes": ["A carrier's mass is the harmonic mean over directions.", "The distance to the next band is the least at one k-point, among the states within 0.1 eV of the edge.", "A density-of-states mass is that of one band with both spins which would hold as many carriers.", "Spin–orbit coupling on its heavy atoms can change the masses markedly.", "The moments are held in their order, which a real crystal may have lost at 300 K. Another order, even of nearly the same energy, can halve or double a heavy mass.", "Values are capped at 50 mₑ. A heavier mass is only rough, and the interpolation's noise can make it far too light.", "These masses can depend strongly on the U, and with the same U two codes differed by a quarter in one of our tests. Real carriers in such a crystal may hop as small polarons, which are left out.", "Coordinates of k are in the reciprocal axes of the conventional cell.", "The remaining notes are on the crystal's structure and ground state.", "A real form can lie above another if it is made at high pressure or temperature. DFT can also misrank two forms, as r²SCAN puts rutile above anatase, and hcp Co above bcc.", "The gap in r²SCAN+U may be too narrow, but a U on Mo or W can also open a gap in a crystal that is really a metal.", "The magnetic orders were compared without spin–orbit coupling, which is strong on W, and can change which is lowest.", "r²SCAN+U can choose the wrong magnetic order, or give one to a crystal that really has none.", "A U can give moments to a compound with one d electron that really has none, as it does the metal SrVO₃, and VO₂, whose ions really pair."], "structure": {"cell": {"a": 11.3, "b": 6.602, "c": 5.256}, "sites": [["W", "4a", 0.0614, 0.1677, 0], ["P", "4a", 0.1558, 0.47, 0.4924], ["O", "4a", 0.0074, 0.0213, 0.3054], ["O", "4a", 0.0868, 0.667, 0.5157], ["O", "4a", 0.1189, 0.3218, 0.7006], ["O", "4a", 0.1328, 0.371, 0.232], ["O", "4a", 0.213, 0.0133, 1.0199]], "relaxed_in": "r²SCAN+U (U = 3 eV on W)", "starting_structure": "a measured one from the Crystallography Open Database"}, "values": {"electron_mass_mₑ": 1.1, "electron_masses_by_direction_mₑ": {"along c": 0.37, "along b": "over 50", "along a": "over 50"}, "electron_density_of_states_mass_mₑ": 4.7, "effective_density_of_conduction_states_at_300_K_per_cm3": 2.6e+20, "conduction_bottom_at": "zone-boundary point k = (0.5, 0, 0)", "distance_to_the_next_conduction_band_of_its_spin_eV": 0.0, "distance_to_the_conduction_bottom_of_the_other_spin_eV": 0.6, "hole_mass_mₑ": 2.8, "hole_masses_by_direction_mₑ": {"along b": 1.7, "along c": 2.1, "along a": 23}, "hole_density_of_states_mass_mₑ": 4.1, "effective_density_of_valence_states_at_300_K_per_cm3": 2.1e+20, "valence_top_at": "zone-boundary point k = (0, 0.5, 0)", "distance_to_the_next_valence_band_of_its_spin_eV": 0.0, "distance_to_the_valence_top_of_the_other_spin_eV": 2.05}, "ground_state": {"method": "r²SCAN+U", "program": "dft", "energy_above_hull_meV_per_atom": 6, "magnetic_order": "ferromagnetic"}, "notes_on_the_results": {"notes": ["Electrons, whose edge lies at the zone-boundary point k = (0.5, 0, 0): 0.37 mₑ along c, 77 along b and 3000 along a, with a harmonic mean of 1.11. Their density-of-states mass, that of one band with both spins which would hold as many carriers as all their valleys do, is 4.72 mₑ. Two bands of one spin meet at the edge. The other spin's edge lies about 0.60 eV higher.", "Two bands of one spin meet at the valence top.", "The remaining notes are on the crystal's structure and ground state.", "The crystal lies 6 meV per atom above another structure of this formula, one from the Materials Project in space group P2_12_12_1."]}, "run_times": {"this_property": ["r²SCAN+U single point with band energies, 7 runs (28 atoms, 144 k-points, spin-polarised): from 67 s (bands at 1 k-point) to 11 min (bands at 320 k-points) on 16 vCPUs, summing to 34 min.", "BoltzTraP2, band interpolation and Boltzmann transport (28 atoms, 6 bands, 612 irreducible k-points): 18 s on 4 vCPUs (AMD EPYC).", "Together these used 9.2 vCPU-hours."]}}